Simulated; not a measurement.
{"formula": "Rb3YU2S6", "space_group": "C2/m", "property": "magnetic ground state among collinear orders", "method": {"name": "r²SCAN+rVV10", "program": "dft", "known_error": "On compounds of Ce, Yb and the actinides in our tests, it told rightly whether a magnet has a net moment or is an antiferromagnet in 29 of 41, and gave moments to 30 of 43 that have no magnetic order. Its competing phases and elements may have used any of our builds. Put on one zero, their energies agreed within 0.13 meV per atom in nine of ten, but about one magnetic run in fifty ended in another state."}, "notes": ["The moments are spins alone, and a site's is that within a sphere whose radius is about 0.4 of its atom's shortest bond.", "The values with spin–orbit coupling rest on a further run, with no atom moved and the spins started along c. All the others leave it out. A small change in an actinide's spin doesn't show that the coupling matters little.", "The polarisation is averaged over about 0.1 eV.", "A partly filled 5f shell has several states in r²SCAN, and a calculation can end in one that is up to 0.1 eV per atom above the lowest, with another gap and another ranking of the magnetic orders.", "The moments on uranium are the spins alone, without the orbital moment, which opposes the spin and is usually as large or larger. The real moments on uranium, and their order, may be quite different, or they may vanish.", "r²SCAN+rVV10 can give a metal moments that are too large, or that the real one lacks, and can choose the wrong order."], "caution": "Some of these results are doubtful; see the notes after them.", "values": {"magnetic_order": "ferromagnetic", "kind_of_order_is_decided_in_this_method": false, "net_moment_μB_per_formula_unit": 6.0, "magnetisation_T": 0.21, "site_moments_μB": {"Y": 0.04, "U": 2.57}, "spin_polarisation_at_fermi_level_percent": 100, "whole_band_gap_of_the_insulating_spin_eV": 3.09, "with_spin_orbit": {"sizes_of_spin_moments_μB": {"U": 2.43}, "net_spin_moment_μB_per_formula_unit": 5.77}, "without_it_on_the_same_k_points": {"sizes_of_spin_moments_μB": {"U": 2.57}, "net_spin_moment_μB_per_formula_unit": 6.0}, "list_of_orders": [{"order": "parallel spins", "energy_meV_per_magnetic_atom": 0}, {"order": "spins opposed in none of the U–U pairs at 4.12 Å, none at 4.14 Å and all at 7.97 Å", "energy_meV_per_magnetic_atom": 0.6}, {"order": "spins opposed in half of the U–U pairs at 4.12 Å, none at 4.14 Å and half at 7.97 Å", "energy_meV_per_magnetic_atom": 5.3}, {"order": "spins opposed in 1/4 of the U–U pairs at 4.12 Å, half at 4.14 Å and 1/4 at 7.97 Å", "energy_meV_per_magnetic_atom": 7.0}, {"order": "spins opposed in all of the U–U pairs at 4.12 Å, none at 4.14 Å and none at 7.97 Å", "energy_meV_per_magnetic_atom": 34}]}, "structure": {"cell": {"a": 7.144, "b": 12.386, "c": 7.98, "beta": 107.43}, "sites": [["Rb", "2a", 0, 0, 0], ["Rb", "4g", 0, 0.333, 0], ["Y", "2d", 0, 0.5, 0.5], ["U", "4h", 0, 0.1671, 0.5], ["S", "4i", 0.2375, 0, 0.6965], ["S", "8j", 0.2293, 0.3364, 0.6967]], "relaxed_in": "r²SCAN+rVV10", "starting_structure": "a calculated one from the Alexandria database"}, "ground_state": {"method": "r²SCAN+rVV10", "program": "dft", "energy_above_hull_meV_per_atom": null}, "notes_on_the_results": {"notes": ["By their coarse meshes of k-points, the list's energies can be several meV off.", "The magnetic order is undecided, since the lowest states are too close to rank with confidence. One of them has opposed spins and no net moment, and the values are for another.", "This is the lowest state found from 12 collinear starts. The list's distances and energies, per U, are from rougher runs with fewer k-points, on the structure relaxed from parallel spins. With the full k-points, and relaxed only where that promised a gain, the best other state lies 0.5 meV per U higher. The list leaves out further states, from +16.3 up.", "It is a half-metal, with its gap in the minority spin. r²SCAN puts the filled 5f levels of uranium too high and the empty ones too low, which can close a gap, and then makes its magnetic order and spin polarisation unreliable.", "The ground state's bands, in r²SCAN+rVV10, touch or overlap only slightly, and that functional can close a real gap."]}}